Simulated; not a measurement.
{"formula": "Ba2AcPuO6", "space_group": "P2_1/c", "property": "Bader charges", "method": {"name": "r²SCAN+U (U = 1 eV on Pu), with Bader's analysis of the density", "program": "our DFT code", "known_error": "In our tests on over 100 crystals, our DFT code's and VASP's mean charges of an element differed by 0.01 e in the median, and by about 0.3 e at most, in perchlorates, where our DFT code's match a calculation with all the electrons."}, "notes": ["A Bader charge is not an oxidation state: in a salt it's usually smaller, and in an alloy it also counts how the atoms share the space.", "Our own script averages the atoms' charges, and gives any maximum of the density on a bond between two like atoms of a non-metal or metalloid to those atoms.", "The values leave out spin–orbit coupling.", "The remaining notes are on the crystal's structure and ground state.", "r²SCAN+U can choose the wrong magnetic order, or give one to a crystal that really has none."], "caution": "The crystal's structure or ground state is in some doubt; see the notes after the results.", "values": {"mean_charges_e": {"Ba": 1.57, "Ac": 2.23, "Pu": 2.57, "O": -1.32}, "mean_basin_volumes_Å3": {"Ba": 24.7, "Ac": 21.4, "Pu": 14.7, "O": 15.8}}, "structure": {"cell": {"a": 6.321, "b": 6.372, "c": 10.922, "beta": 124.94}, "sites": [["Ba", "4e", 0.2597, 0.0325, 0.7498], ["Ac", "2a", 0, 0, 0], ["Pu", "2d", 0.5, 0, 0.5], ["O", "4e", 0.1767, 0.0313, 0.2696], ["O", "4e", 0.279, 0.6955, 0.0474], ["O", "4e", 0.3614, 0.2295, 0.0539]], "relaxed_in": "r²SCAN+U (U = 1 eV on Pu)", "starting_structure": "a calculated one from the Alexandria database"}, "ground_state": {"method": "r²SCAN+U", "program": "our DFT code", "energy_above_hull_meV_per_atom": 0, "magnetic_order": "antiferromagnetic"}, "notes_on_the_results": {"notes": ["The remaining notes are on the crystal's structure and ground state.", "The ground state's moments on plutonium are the spins alone, without the orbital moments that spin–orbit coupling brings. The real moments on plutonium, and their order, may be quite different, or they may vanish."]}, "run_times": {"this_property": ["Our DFT code, r²SCAN+U single point with Bader charges (40 atoms, 54 k-points, spin-polarised): 2.5 min on 16 vCPUs (Intel Xeon)."]}}